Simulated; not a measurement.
{"formula": "CuGaS2", "space_group": "I-42d", "property": "how the gap and the moments change with volume and pressure", "method": {"name": "a calculation under pressure, starting from the crystal as relaxed in LDA", "program": "our DFT code", "run_in": "LDA", "as_run": ["Our DFT code calculated the response to pressure, in LDA."], "in_general": "The crystal is held at 2% less and more volume, or 1% if its gap is narrow, with its shape and atoms relaxed, in the ground state's own method and magnetic order. The gap is that method's own, and not a hybrid's. No slope counts where the two sides differ widely, as when another band edge or spin state takes over. Our DFT code or VASP gives each cell's forces, stress, moments and levels. Our DFT code relaxes the atoms, and our own scripts do so for VASP, whose stress they correct for its cutoff. They also choose the cells and take differences."}, "notes": ["Our DFT code calculated the response to pressure, in LDA."], "structure": {"cell": {"a": 5.224, "c": 10.385}, "sites": [["Cu", "4a", 0, 0, 0], ["Ga", "4b", 0, 0, 0.5], ["S", "8d", 0.2442, 0.25, 0.125]], "relaxed_in": "LDA", "starting_structure": "a measured one from the Crystallography Open Database"}, "values": {"gap's_slope_with_the_logarithm_of_the_volume_in_eV": -5.3, "gap's_slope_with_pressure_in_meV_per_GPa": 54.9, "least_direct_gap's_slope_with_the_logarithm_of_the_volume_in_eV": -5.3, "growth_of_the_moments_for_1%_more_volume_in_%": null, "bulk_modulus_under_hydrostatic_pressure_in_GPa": 96}, "notes_on_the_results": {"notes": ["Under pressure: with 2% less and more volume (steps of 0.02 in ln V), and the shape and atoms relaxed, the pressure changes by +2.02 and −1.84 GPa, which is a bulk modulus of 96.5 GPa. Each 1% of volume changes a by 0.34% and c by 0.32%.", "The LDA gap changes by +107 meV when squeezed and by −105 meV when stretched, so dE/d ln V is −5.30 eV and dE/dP is 54.9 meV per GPa.", "The gap stays direct, so the least direct gap has the same slope."]}, "run_times": {"this_calculation": ["Our DFT code, LDA relaxation in a fixed cell, 5 runs (8 atoms, 245 k-points): from 4 s (1 step) to 17 s (3 steps) on 4 vCPUs, summing to 43 s.", "Our DFT code, LDA single point with band energies, 3 runs (8 atoms): from 7 s to 20 s (both of those: 147 k-points, bands at 40 k-points) on 4 vCPUs (Intel Xeon), summing to 39 s.", "Together these used 5.5 vCPU-minutes."]}}